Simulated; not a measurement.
{"formula": "Cu6As4S9", "space_group": "P1", "property": "point defect", "of": {"defect": "S on As's site", "site": ["As", "1a", 0.8713, 0.2854, 0.3738]}, "method": {"name": "HSE06 supercell at one k-point, with the atoms held where r²SCAN left them after a search in PBEsol, and corrected for its size", "program": "VASP 6.6.1, with our DFT code for the band gap and the permittivities, and pydefect 0.10.1 for the correction"}, "notes": ["Only the nearest neighbours are listed, so longer bonds may be left out.", "The remaining notes are on the crystal's structure and ground state.", "r²SCAN puts Cu's and Ag's filled d levels too high, so such a compound's gap is typically 0.6 to 1.1 eV too narrow, and can close."], "caution": "Some of these results are doubtful; see the notes after them.", "values": {"host_band_gap_eV": 1.11, "stable_charges": [0, -1], "transition_levels": [{"charges": "0/-1", "above_valence_band_eV": null, "below_conduction_band_eV": null}]}, "structure": {"cell": {"a": 9.078, "b": 9.07, "c": 9.829, "alpha": 90.11, "beta": 107.75, "gamma": 109.44}, "sites": [["Cu", "1a", 0, 0, 0], ["Cu", "1a", 0.0441, 0.3502, 0.8063], ["Cu", "1a", 0.1327, 0.0503, 0.3971], ["Cu", "1a", 0.3369, 0.4508, 0.5994], ["Cu", "1a", 0.378, 0.7764, 0.4043], ["Cu", "1a", 0.4468, 0.143, 0.1904], ["Cu", "1a", 0.4979, 0.4978, 0.9969], ["Cu", "1a", 0.5759, 0.1692, 0.6014], ["Cu", "1a", 0.647, 0.5259, 0.3848], ["Cu", "1a", 0.6911, 0.9051, 0.1918], ["Cu", "1a", 0.8043, 0.5962, 0.8066], ["Cu", "1a", 0.8518, 0.9369, 0.6099], ["As", "1a", 0.091, 0.6983, 0.6134], ["As", "1a", 0.1764, 0.3894, 0.2177], ["As", "1a", 0.2558, 0.7536, 0.999], ["As", "1a", 0.2811, 0.0657, 0.7817], ["As", "1a", 0.5095, 0.8319, 0.7843], ["As", "1a", 0.756, 0.2549, 1.0007], ["As", "1a", 0.8713, 0.2854, 0.3738], ["As", "1a", 0.9286, 0.6106, 0.2052], ["S", "1a", 0.054, 0.1022, 0.8004], ["S", "1a", 0.0816, 0.4387, 0.5982], ["S", "1a", 0.1313, 0.7963, 0.3941], ["S", "1a", 0.2015, 0.1509, 0.2019], ["S", "1a", 0.2493, 0.4914, 1.0094], ["S", "1a", 0.3359, 0.1976, 0.6002], ["S", "1a", 0.4014, 0.5328, 0.3963], ["S", "1a", 0.4363, 0.8856, 0.2058], ["S", "1a", 0.4889, 0.2433, 0.9887], ["S", "1a", 0.549, 0.5988, 0.7955], ["S", "1a", 0.5932, 0.9258, 0.5995], ["S", "1a", 0.6343, 0.2735, 0.4048], ["S", "1a", 0.6999, 0.6543, 0.1972], ["S", "1a", 0.7409, 0.9893, 0.9866], ["S", "1a", 0.7831, 0.3352, 0.7942], ["S", "1a", 0.8367, 0.6815, 0.5946], ["S", "1a", 0.8799, 0.0429, 0.4027], ["S", "1a", 0.9964, 0.7473, 0.0107]], "relaxed_in": "r²SCAN", "starting_structure": "a measured one from the Crystallography Open Database"}, "ground_state": {"method": "r²SCAN", "program": "our DFT code", "energy_above_hull_meV_per_atom": 32, "magnetic_order": "none"}, "notes_on_the_results": {"notes": ["Charges from +1 to −1 were calculated, in a supercell of 76 atoms whose images lie 10.5 Å apart. There, at one mean-value k-point, away from Γ, VASP relaxed twelve defect structures with PBEsol, and then, with r²SCAN, the best at each charge that the defect held. A relaxation stops, often at its first step in the second functional, once it is predicted to gain under 4 meV more in the first or 8 meV in the second, and that gain is counted. One that runs out of steps may have up to 50 meV left. The size correction (after Kumagai and Oba) uses a static permittivity of 13.0 to 15.3 by axis, from our DFT code's perturbation theory with r²SCAN. That functional gives this crystal a direct gap of only 0.52 eV, so the permittivity is a rough one, from a coarse k-mesh that avoids the points of high symmetry. Of three sites it is on the one that is lowest at a charge of +1, by 0.12 and 0.26 eV in PBEsol. Its other charges were started only there, and on another site its levels may differ. Of the eight sites that As has, only three were calculated.", "VASP then ran HSE06 on three of the defect's structures and on the perfect cell, with the atoms held. Those are the states that were stable in r²SCAN or might become so, and the hybrid hasn't tested any other charge. The valence-band top is the perfect cell's highest level, moved by r²SCAN's step from its k-point to the true top, and the gap of 1.1 eV is HSE06's by our DFT code.", "A carrier that is widely spread in r²SCAN isn't shown to be localised in the hybrid. In so small a cell its exchange with itself and the size correction then make its level too deep, so that isn't settled. In our tests such acceptors came out 0.15 to 0.35 eV deeper than measured.", "As the Fermi level rises through the gap, the defect's charge goes from 0 to −1. (0/−1) isn't settled, and came out 0.36 eV above the valence-band top and 0.75 eV below the conduction-band bottom. No positive state was found to be stable in the gap (though the crossing (+1/0) lies only 0.10 eV inside the valence band).", "Counting from the valence-band top, the study from r²SCAN's energies, in the same gap, has (0/−1) at 0.09 eV.", "At a charge of 0, with one unpaired electron and 38% of the atoms' spin on three S, it has 2 S at 2.08 Å, where As had 3 S at 2.23 to 2.47 Å (of which 1 S is now 3.09 Å away), and lies 0.4 Å off the site. At a charge of −1, it has 2 S at 2.09 Å, where As had 3 S at 2.23 to 2.47 Å (of which 1 S is now 3.10 Å away), and lies 0.3 Å off the site."], "on_the_method": {"known_error": "This sort of defect wasn't checked systematically, but donors' levels deeper than 0.1 eV were 0.3 eV from measured ones on average, and anion vacancies' 0.5 eV."}}, "run_times": {"this_property": ["Our DFT code, r²SCAN single point (38 atoms, 18 k-points): 11 s on 16 vCPUs (AMD EPYC).", "Our DFT code, HSE06 single point with band energies (38 atoms, 12 k-points, bands at 3 k-points): 6.2 min on 32 vCPUs (AMD EPYC).", "Our DFT code, r²SCAN single point with band energies (38 atoms, 36 k-points, bands at 4 k-points): 49 s on 16 vCPUs (AMD EPYC).", "Our DFT code, r²SCAN DFPT permittivity and Born charges with their ground state (38 atoms, 12 k-points): 25 min on 16 vCPUs (AMD EPYC).", "Our DFT code, r²SCAN DFPT Γ-point phonons with their ground state (38 atoms, 12 k-points): 8.3 min on 16 vCPUs (AMD EPYC).", "pydefect, finite-size charge corrections, 14 runs: 2 to 3 s each on 4 vCPUs, summing to 32 s.", "Its runs, timed or not, include those on the perfect crystal, and the semilocal search for the defect's structures."]}}